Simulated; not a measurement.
{"material": "amorphous SiO₂/largely crystalline HfO₂ with an oxide layer of 50% Sc and 50% Y", "family": "dipole layers between amorphous silica and largely crystalline hafnia", "design": {"dopant": "Y", "codopant": "Sc", "share": 50}, "added_cations_1e14_per_cm2": {"Sc": 3.63, "Y": 3.63}, "method": "Learned potentials made this structure. NEP89 quenched the two films, and PET-MAD relaxed them, and then, with every mass set to 25 u, melted the middle of the stack at 5000 K, held it at 3200 K for 4.5 ps, cooled it to 1400 K in 9 ps and then to 100 K, and relaxed it. r²SCAN at 500 eV (PAW, Γ point, dipole correction) then relaxed it for up to 12 steps, towards 0.12 eV/Å. Atoms tagged 0 stayed where the potentials put them, and those tagged 2 moved as one body. The undoped stacks' and crystalline oxides' values were calculated beforehand in the DFT code, with the same PAW files. A threshold shift is the vacuum step of a blank, which is the same stack with a layer of HfO₂, less this stack's.", "check_against_measurements": "This method missed its check: for six elements, differences between mean shifts were 0.32 V off, where 0.25 was allowed and predicting no change gives 0.44. That supports a large change's direction, and not its size. The other quantities are unchecked. Measured with Sc alone, in other stacks: −0.05 V for a whole film of its oxide, with fixed charge taken out (Adachi et al., ECS Transactions 11(4), 157, 2007). Measured with Y alone, in other stacks: −0.14 V for 0.1 nm of its oxide, and −0.22 V for 0.7 nm (Zheng et al., IEEE Transactions on Electron Devices, 2022).", "limits": "There is no silicon channel, gate metal or fixed charge, and the layer was put at the interface by hand. The potentials have no explicit long-range electrostatics. PET-MAD's energies favour large dipoles more than r²SCAN's do, so it probably exaggerates differences between layers. The slab's free faces can set its gap. The melt's height is fixed by an assumed volume for each oxide, which the added thickness mostly repeats.", "note": "This is one small glass. Its step scatters from glass to glass by 0.6 to 1.2 V, depending on the layer, so only the mean of many is a prediction. A state's shares are as the DFT code divides it among the atoms, and another division would give other shares.", "zero_of_the_shifts": "The blank only adds HfO₂ to HfO₂, which should shift nothing, yet its vacuum step lies 0.26 ± 0.05 V from that of the stack with no layer, for an unknown cause. So the zero of these shifts is unsure by about that much, and those from the blank were mostly more negative than the measured ones.", "threshold_shift_of_all_cells_V": {"mean": -0.287, "standard_error": 0.081, "cells": 128, "mean_from_the_stack_with_no_layer": -0.023}, "r2SCAN": {"vacuum_step_hafnia_less_silica_eV": -1.541, "slab_gap_eV": 3.873, "highest_filled_state_shares": {"O": 0.95, "Si": 0.01, "Hf": 0.04, "Sc": 0.0, "Y": 0.0}, "lowest_empty_state_shares": {"O": 0.37, "Si": 0.0, "Hf": 0.62, "Sc": 0.0, "Y": 0.0}, "threshold_shift_V": -0.134, "largest_force_left_eV_per_angstrom": 0.094, "dopants": {"Sc": {"effective_coordination_number": 4.91, "oxygen_bond_angstrom": 2.098, "share_of_its_oxygens_on_Si": 0.59, "share_of_its_oxygens_on_Hf": 0.35}, "Y": {"effective_coordination_number": 4.66, "oxygen_bond_angstrom": 2.222, "share_of_its_oxygens_on_Si": 0.35, "share_of_its_oxygens_on_Hf": 0.59}}, "Si_O_Si_bridges": 42, "oxygens_on_one_Si": 12, "O_O_bonds": 0}, "structure_from_the_learned_potentials": {"cell_angstrom": [10.5, 10.5, 29.0], "elements": "O O O Si O O O Si Si Si O O O O Si O O O O O O O O O O Si Si O O O Si Si O Si O O Si O O O Si Si Si O Si O O Si O O O O O O O O Si O Si O O Si Si O Si O Si Si O Si O O O Hf O O Hf O O Hf O O O Hf O O Hf Hf Hf O O Hf Hf O O O Hf Hf O O O O O O O Hf O Hf Hf Hf O O O O O O O Hf O O Hf O O Hf O Hf O O O Hf Hf O Hf O O O O O O O O Hf Hf O O O Sc Y O Y Sc O O O Y O Sc O O O Sc Y O O", "tags": "10011101101011011000001010011010111000100000101001110010001011000011011122122111111212222111221121222212211112121222111122112111111121211222212111111111111111111111", "positions_angstrom": [[8.332, 9.44, 11.953], [8.244, 7.063, 5.166], [1.873, 1.411, 6.985], [4.269, 4.046, 12.28], [8.692, 3.26, 13.949], [2.373, 6.109, 10.119], [1.326, 9.439, 7.254], [7.666, 5.277, 11.168], [9.857, 2.645, 9.621], [7.905, 9.722, 8.461], [9.272, 0.433, 13.884], [9.821, 8.393, 6.444], [8.92, 5.298, 12.175], [3.121, 2.94, 12.658], [4.308, 3.884, 6.374], [0.422, 9.652, 11.916], [6.111, 2.467, 9.384], [9.495, 9.501, 8.791], [7.973, 9.884, 5.251], [5.726, 4.216, 5.651], [7.394, 2.097, 5.518], [3.8, 10.243, 7.479], [6.73, 1.053, 11.721], [7.485, 3.846, 7.568], [7.528, 5.755, 9.598], [7.238, 3.66, 5.955], [0.405, 1.994, 6.734], [0.391, 2.681, 10.821], [7.276, 3.662, 11.305], [1.698, 5.361, 7.721], [4.684, 10.104, 14.73], [2.68, 9.256, 8.102], [4.4, 3.908, 10.653], [1.955, 9.498, 11.347], [8.571, 1.74, 10.071], [7.784, 0.582, 7.581], [1.443, 4.853, 6.191], [3.001, 4.612, 5.68], [5.516, 3.805, 13.255], [8.394, 4.509, 5.176], [8.338, 4.94, 8.426], [3.43, 1.327, 7.375], [1.965, 6.646, 8.66], [0.536, 7.417, 8.717], [6.896, 9.861, 11.372], [4.382, 4.26, 7.978], [9.4, 4.192, 9.387], [0.031, 8.687, 7.847], [7.431, 8.528, 7.423], [2.262, 9.546, 9.717], [3.693, 0.846, 14.322], [5.754, 8.916, 11.924], [0.649, 3.451, 6.098], [0.347, 5.81, 5.387], [6.963, 9.803, 9.749], [4.195, 2.248, 6.287], [9.213, 5.822, 5.702], [9.158, 5.789, 7.329], [7.136, 2.225, 10.588], [9.852, 1.128, 5.854], [3.779, 5.71, 12.384], [2.699, 1.422, 13.158], [8.248, 0.815, 6.027], [3.086, 7.684, 8.042], [8.273, 8.459, 6.008], [10.147, 2.132, 8.13], [2.334, 6.359, 11.724], [4.663, 3.202, 9.228], [3.798, 1.894, 8.847], [9.608, 9.584, 12.928], [2.474, 8.0, 11.897], [6.576, 6.076, 12.095], [9.18, 1.109, 21.558], [5.257, 9.945, 22.259], [7.651, 5.626, 18.469], [3.983, 2.803, 23.456], [5.456, 6.266, 21.946], [9.742, 8.384, 13.981], [10.186, 10.185, 19.568], [4.019, 4.319, 19.343], [2.348, 4.692, 18.145], [5.302, 4.417, 17.561], [9.674, 0.128, 17.116], [2.876, 7.828, 23.203], [2.237, 7.891, 17.901], [1.088, 4.479, 21.763], [5.35, 2.733, 21.916], [7.81, 1.066, 23.094], [0.419, 6.475, 21.746], [4.315, 1.452, 17.633], [1.335, 9.534, 15.984], [8.586, 0.61, 18.65], [2.636, 4.482, 23.066], [3.437, 9.783, 23.651], [8.939, 3.897, 21.319], [7.202, 7.006, 20.891], [0.018, 2.677, 22.023], [3.446, 0.904, 19.322], [6.056, 8.214, 22.748], [6.905, 6.053, 23.444], [3.842, 4.386, 21.421], [6.371, 4.451, 21.539], [5.785, 6.313, 14.798], [8.77, 9.587, 23.057], [1.182, 8.424, 22.293], [0.933, 6.22, 18.264], [10.351, 2.646, 19.637], [5.962, 9.262, 17.753], [8.891, 4.222, 19.362], [8.031, 7.688, 22.618], [6.862, 0.537, 17.53], [9.179, 2.736, 23.576], [5.257, 2.696, 19.703], [1.505, 2.812, 23.628], [1.607, 6.237, 23.507], [1.16, 0.82, 22.088], [4.879, 9.538, 19.451], [3.546, 7.844, 19.485], [10.212, 4.518, 17.79], [4.705, 6.169, 19.86], [10.268, 9.916, 21.495], [3.91, 7.856, 21.545], [2.35, 9.664, 19.666], [5.978, 2.437, 17.535], [6.194, 0.123, 23.834], [6.255, 6.118, 16.796], [9.476, 8.033, 21.086], [2.628, 2.71, 19.66], [4.806, 7.396, 17.528], [0.963, 9.612, 18.062], [1.173, 2.919, 18.163], [0.969, 6.524, 16.142], [7.942, 4.379, 22.942], [1.85, 6.732, 20.102], [6.473, 1.004, 21.53], [9.923, 5.944, 19.852], [10.061, 7.855, 18.03], [6.704, 2.818, 23.424], [9.335, 6.112, 22.954], [3.86, 1.006, 21.58], [4.061, 6.094, 23.465], [8.382, 7.443, 19.26], [2.736, 1.202, 23.227], [8.001, 2.68, 18.288], [1.218, 5.578, 12.514], [4.116, 8.667, 14.116], [7.161, 4.905, 13.782], [2.79, 7.902, 15.814], [8.125, 5.559, 15.616], [0.062, 3.771, 12.613], [5.214, 7.338, 12.981], [7.664, 9.37, 19.24], [6.897, 2.618, 15.716], [4.559, 9.679, 16.307], [8.919, 3.555, 16.138], [0.315, 2.473, 16.302], [7.38, 1.534, 13.991], [6.198, 0.027, 14.387], [2.751, 0.27, 11.988], [1.774, 0.972, 18.002], [0.332, 0.722, 15.329], [9.5, 7.394, 15.805], [1.221, 1.684, 13.75], [7.39, 7.847, 17.172]]}, "structure_after_r2SCAN": {"cell_angstrom": [10.5, 10.5, 29.0], "elements": "O O O Si O O O Si Si Si O O O O Si O O O O O O O O O O Si Si O O O Si Si O Si O O Si O O O Si Si Si O Si O O Si O O O O O O O O Si O Si O O Si Si O Si O Si Si O Si O O O Hf O O Hf O O Hf O O O Hf O O Hf Hf Hf O O Hf Hf O O O Hf Hf O O O O O O O Hf O Hf Hf Hf O O O O O O O Hf O O Hf O O Hf O Hf O O O Hf Hf O Hf O O O O O O O O Hf Hf O O O Sc Y O Y Sc O O O Y O Sc O O O Sc Y O O", "tags": "10011101101011011000001010011010111000100000101001110010001011000011011122122111111212222111221121222212211112121222111122112111111121211222212111111111111111111111", "positions_angstrom": [[8.349, 9.524, 11.821], [8.244, 7.063, 5.166], [1.873, 1.411, 6.985], [4.286, 4.156, 12.2], [8.754, 3.36, 13.798], [2.366, 6.131, 10.122], [1.326, 9.439, 7.254], [7.676, 5.352, 11.103], [9.897, 2.673, 9.61], [7.905, 9.722, 8.461], [9.278, 0.588, 13.693], [9.821, 8.393, 6.444], [8.944, 5.372, 12.077], [3.121, 3.064, 12.531], [4.308, 3.884, 6.374], [0.445, 9.808, 11.792], [6.123, 2.472, 9.342], [9.495, 9.501, 8.791], [7.973, 9.884, 5.251], [5.726, 4.216, 5.651], [7.394, 2.097, 5.518], [3.8, 10.243, 7.479], [6.726, 1.132, 11.672], [7.485, 3.846, 7.568], [7.522, 5.807, 9.537], [7.238, 3.66, 5.955], [0.405, 1.994, 6.734], [0.469, 2.731, 10.768], [7.259, 3.74, 11.249], [1.698, 5.361, 7.721], [4.742, 10.258, 14.594], [2.68, 9.256, 8.102], [4.454, 3.992, 10.588], [1.982, 9.589, 11.294], [8.608, 1.794, 10.103], [7.784, 0.582, 7.581], [1.443, 4.853, 6.191], [3.001, 4.612, 5.68], [5.508, 3.896, 13.193], [8.394, 4.509, 5.176], [8.338, 4.94, 8.426], [3.43, 1.327, 7.375], [1.965, 6.646, 8.66], [0.536, 7.417, 8.717], [6.891, 9.952, 11.316], [4.382, 4.26, 7.978], [9.404, 4.21, 9.385], [0.031, 8.687, 7.847], [7.431, 8.528, 7.423], [2.279, 9.581, 9.685], [3.776, 1.013, 14.167], [5.753, 9.014, 11.864], [0.649, 3.451, 6.098], [0.347, 5.81, 5.387], [6.921, 9.863, 9.701], [4.195, 2.248, 6.287], [9.213, 5.822, 5.702], [9.158, 5.789, 7.329], [7.157, 2.295, 10.546], [9.852, 1.128, 5.854], [3.796, 5.806, 12.324], [2.748, 1.538, 13.019], [8.248, 0.815, 6.027], [3.086, 7.684, 8.042], [8.273, 8.459, 6.008], [10.147, 2.132, 8.13], [2.338, 6.447, 11.708], [4.674, 3.203, 9.206], [3.798, 1.894, 8.847], [9.626, 9.733, 12.774], [2.458, 8.087, 11.875], [6.584, 6.153, 12.017], [9.267, 1.323, 21.285], [5.343, 10.16, 21.986], [7.738, 5.858, 18.228], [4.069, 3.017, 23.183], [5.542, 6.481, 21.673], [9.797, 8.547, 13.826], [10.27, 10.413, 19.305], [4.069, 4.529, 19.085], [2.42, 4.899, 17.868], [5.361, 4.642, 17.338], [9.71, 0.365, 16.885], [2.963, 8.043, 22.929], [2.315, 8.082, 17.624], [1.175, 4.693, 21.49], [5.436, 2.947, 21.643], [7.897, 1.281, 22.821], [0.505, 6.69, 21.473], [4.343, 1.704, 17.368], [1.358, 9.733, 15.738], [8.665, 0.87, 18.439], [2.723, 4.696, 22.792], [3.524, 9.998, 23.378], [9.033, 4.107, 21.056], [7.29, 7.22, 20.622], [0.104, 2.892, 21.75], [3.502, 1.112, 19.059], [6.142, 8.429, 22.474], [6.991, 6.268, 23.17], [3.929, 4.6, 21.147], [6.457, 4.666, 21.266], [5.801, 6.465, 14.655], [8.857, 9.802, 22.783], [1.268, 8.638, 22.02], [1.005, 6.421, 18.016], [10.389, 2.826, 19.342], [6.058, 9.498, 17.554], [8.962, 4.451, 19.113], [8.118, 7.902, 22.344], [6.933, 0.786, 17.322], [9.265, 2.95, 23.302], [5.32, 2.906, 19.443], [1.592, 3.026, 23.355], [1.693, 6.452, 23.234], [1.247, 1.034, 21.814], [4.957, 9.79, 19.242], [3.647, 8.053, 19.206], [10.281, 4.727, 17.55], [4.778, 6.36, 19.61], [10.354, 10.131, 21.221], [3.996, 8.07, 21.271], [2.419, 9.856, 19.392], [6.015, 2.655, 17.298], [6.28, 0.338, 23.56], [6.306, 6.339, 16.632], [9.564, 8.255, 20.81], [2.677, 2.916, 19.416], [4.934, 7.637, 17.403], [1.034, 9.812, 17.815], [1.246, 3.125, 17.895], [0.969, 6.701, 15.912], [8.029, 4.594, 22.668], [1.943, 6.936, 19.831], [6.56, 1.219, 21.256], [10.005, 6.157, 19.603], [10.142, 8.073, 17.796], [6.79, 3.033, 23.151], [9.421, 6.326, 22.68], [3.946, 1.221, 21.307], [4.148, 6.309, 23.192], [8.467, 7.679, 19.014], [2.822, 1.417, 22.954], [8.045, 2.929, 18.042], [1.239, 5.682, 12.528], [4.154, 8.834, 13.981], [7.16, 4.982, 13.69], [2.704, 8.071, 15.514], [8.151, 5.722, 15.428], [0.117, 3.847, 12.542], [5.233, 7.43, 12.888], [7.751, 9.608, 19.009], [6.917, 2.866, 15.479], [4.598, 9.886, 16.171], [8.969, 3.735, 15.95], [0.377, 2.692, 16.052], [7.411, 1.677, 13.836], [6.274, 0.136, 14.274], [2.81, 0.355, 11.888], [1.834, 1.174, 17.741], [0.332, 0.897, 15.139], [9.483, 7.558, 15.616], [1.261, 1.785, 13.579], [7.482, 8.079, 16.932]]}, "run_times": ["melt and quench of 2 cells with the learned potential PET-MAD, 64 runs (164 atoms): 2,066 to 5,312 s each on 4 vCPUs (AMD EPYC, Intel Xeon).", "r²SCAN relaxation, 128 runs (164 atoms): 88 to 698 s each on 16 vCPUs (AMD EPYC, Intel Xeon).", "HSE06 single point, 4 runs (164 atoms): 453 to 908 s each on 16 vCPUs (AMD EPYC, Intel Xeon)."]}